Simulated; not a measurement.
{"step": "(Cp)* → cyclo[CCHCHCHCH]* + H*", "covered_by": "Si*, 16 in the cell, or 15.3 a nm²", "abbreviations": {"Cp": "cyclopentadienyl, C5H5"}, "face": "δ-Ni₂Si(100)", "about": "Part of a network of reactions for the thermal atomic layer deposition of Ni2Si on itself. The slab was cut from the crystal at rev-vdW-DF2's lattice (a = 5.016, b = 3.715, c = 7.040 Å), and is 6.9 Å thick, with its lowest 44% of atoms held and Ni outermost. In rev-vdW-DF2 it had the lowest surface energy, by only 1 to 3%, of 57 endings of 9 low-index faces that aren't polar, each in its smallest cell, at chemical potentials midway between those of the film's equilibria with its two neighbouring solids. In rev-vdW-DF2's tests of this slab with Cl, CO and an adatom, a finer k-mesh than the energies' moved an energy of adsorption by up to 0.007 eV (0.5%), a wider cell (where the site was the same) by 0.009 eV (0.7%), and more held layers by 0.07 eV (5.0%), where the percentages are of those energies' mean size. The film is taken to be this form of the crystal, though it may grow in another, or be amorphous.", "method": "Plane-wave PAW DFT in our DFT code. rev-vdW-DF2 made the structures and vibrations, from starts that learned potentials proposed, and r²SCAN+rVV10, optB88-vdW and RPBE are single points on those structures. optB88-vdW is close kin to rev-vdW-DF2, so their agreement shows little. RPBE has no dispersion, so it binds large fragments too weakly, to the slab and to each other. A star marks what is adsorbed. Energies are electronic, with no zero-point energy unless they say so. PET-MAD ran with D3 dispersion. The slab is Ni48Si24, with its lowest 32 atoms held, in a cell of 1.05 nm² by 27.5 Å, with a dipole correction. Its k-mesh is 2×2 shifted for structures and 3×3 for energies, which are extrapolated from a Gaussian smearing of 0.2 eV. Each energy had a search for lower electronic states. rev-vdW-DF2's also tested for a magnet, and the other methods have spin only where it found one. In a bond or a structure the slab's atoms are marked (s) and the layer's (l), and z is from the slab's highest atom under the layer alone. Atoms count as bonded within 1.22 times the sum of their covalent radii plus 0.1 Å, and hollows of different stacking aren't told apart. Wavenumbers are with the slab held still, so by the reduced mass the stretch of a bond to one of its atoms is too low, by up to about half where that atom is much the lighter. The layer is held still too, so the stretch of a heavy atom's bond to one of its light atoms can be several times too low. The layer serves as the surface. Its atoms stay near their places in the lowest arrangement found in which all touch the slab, and none of the slab's moves by over about 1.8 Å. Each energy is taken against that layer alone. Whatever the equation names is added to the whole layer. Whether such a layer would form, or last at a process's temperature, isn't tested here. Each reactant and product is at its lowest found, in a cell of its own with the whole layer.", "the_layer_alone_in_rev-vdW-DF2": {"copies_by_their_bonds": {"Si to 3 Ni and 2 Si": 5, "Si to 1 Ni": 4, "Si to 2 Ni": 3, "Si to 2 Ni and 1 Si": 2, "Si to 3 Ni and 3 Si": 1, "Si to 3 Ni": 1}, "contacts_of_bonding_length_between_copies": {"Si–Si": 23}}, "search": "The learned potential PET-MAD began 18 scans and 40 guesses with the bonds half made, and refined the lowest. DFT tried 3 of its lowest paths, and a lower one may exist. Moves between sites are taken to be faster than the step.", "known_errors": ["Against 15 barriers of small molecules on Ru, Rh, Ir and NiAl, derived from measurements (three are those of functionals that match molecular beams, one of them RPBE), the mean absolute error was 0.41 eV (46% of the mean size) in rev-vdW-DF2, 0.50 (55%) in r²SCAN+rVV10, 0.35 (39%) in optB88-vdW and 0.16 (18%) in RPBE. On average rev-vdW-DF2 put the 7 from the gas 0.56 eV (77%) too low, the 5 splittings on the surface 0.29 eV (31%) too low and the 3 recombinations 0.28 eV (22%) too high. In rev-vdW-DF2, 29 differences between them of over 0.2 eV (0.87 on average) were 58% off, and 86% had the right sign. So rev-vdW-DF2 missed our pass mark (0.2 eV and 25%, with differences under 50% off and 85% right in sign). RPBE met it. Trends between faces are barely tested. No measured case had a halogen, a precursor or a large ligand, or was on Mo or a silicide.", "That check is of clean faces. Among spectators only two values were checked, water's binding among O on Ru and CO's barrier to burning among O on Rh (with 0.44 of a layer, against the measured 0.5), and the mean absolute error was 0.18 eV (20% of the mean size) in rev-vdW-DF2, 0.33 (37%) in r²SCAN+rVV10, 0.18 (21%) in optB88-vdW and 0.27 (30%) in RPBE. These are too few for a pass.", "A lower arrangement may exist. A fragment that is no step's reactant has seldom had such a start.", "Of 161 random states and tops on covered faces, a search twice as long from another seed found one lower by over 0.1 eV for 29 (18%), by 1.12 eV at most, and only a higher one for 25. It found one for 1 of the 2 that had none.", "In 14 random cases with no spin in the narrower cells, VASP's r²SCAN+rVV10 gave the saddles' heights over their two ends within 0.008 eV of this program's on average (1.0% of their mean size), and 0.04 eV at worst."], "outcome": "The top is a saddle that was converged on DFT's forces, with a negative curvature along its mode. DFT relaxations from its two sides gave the structures before and after it. Those could stop at 0.05 eV/Å, so either may be a shelf and no true minimum.", "top_above_the_reactants_eV": {"covered": {"rev-vdW-DF2": 1.48, "r²SCAN+rVV10": 1.39, "optB88-vdW": 1.65, "RPBE": 1.29, "range": "0.36 eV, 25% of their mean size (0.26 eV without RPBE)"}, "clean": {"rev-vdW-DF2": 1.02, "r²SCAN+rVV10": 0.87, "optB88-vdW": 1.11, "RPBE": 1.07}}, "top_above_the_products_eV": {"covered": {"rev-vdW-DF2": 1.46, "r²SCAN+rVV10": 1.5, "optB88-vdW": 1.5, "RPBE": 1.47, "range": "0.04 eV, 3% of their mean size (0.04 eV without RPBE)"}, "clean": {"rev-vdW-DF2": 0.37, "r²SCAN+rVV10": 0.36, "optB88-vdW": 0.37, "RPBE": 0.44}}, "reaction_energy_eV": {"covered": {"rev-vdW-DF2": 0.03, "r²SCAN+rVV10": -0.11, "optB88-vdW": 0.15, "RPBE": -0.18, "range": "0.33 eV, 281% of their mean size (0.26 eV without RPBE)", "signs": "differ"}, "clean": {"rev-vdW-DF2": 0.65, "r²SCAN+rVV10": 0.5, "optB88-vdW": 0.74, "RPBE": 0.62}}, "rise_of_the_top_from_the_clean_face_eV": {"rev-vdW-DF2": 1.19, "r²SCAN+rVV10": 1.44, "optB88-vdW": 1.01, "RPBE": 0.86, "range": "0.58 eV, 52% of their mean size (0.43 eV without RPBE)", "signs": "agree"}, "rates": {"about": "By transition-state theory, at kT/h over the highest in free energy of the top and the two sides, with no tunnelling, diffusion or count of equivalent paths. Where two fragments meet, a constant is per site, and is to be multiplied by both coverages. The adsorbate's atoms vibrate harmonically on a rigid slab, with imaginary modes and those under 50 cm⁻¹ raised to that, which understates the entropy of what is loosely bound. They leave out the layer's own vibrations and the entropy of its arrangements.", "°C": [200, 300, 400], "forward": {"rev-vdW-DF2_zero_point_change_to_the_top_eV": -0.21, "rev-vdW-DF2_prefactor_over_the_top_at_300_°C_per_s": "5.0e+13", "log10_rate_constant_per_s": {"rev-vdW-DF2": [0.0, 2.5, 4.3], "r²SCAN+rVV10": [1.0, 3.3, 5.0], "optB88-vdW": [-1.8, 1.0, 3.0], "RPBE": [2.0, 4.1, 5.7], "range": [3.8, 3.1, 2.7], "range_without_RPBE": [2.8, 2.3, 2.0]}}, "backward": {"rev-vdW-DF2_zero_point_change_to_the_top_eV": -0.1, "rev-vdW-DF2_prefactor_over_the_top_at_300_°C_per_s": "6.8e+12", "log10_rate_constant_per_s": {"rev-vdW-DF2": [-1.6, 0.9, 2.7], "r²SCAN+rVV10": [-2.1, 0.5, 2.4], "optB88-vdW": [-2.1, 0.5, 2.4], "RPBE": [-1.8, 0.8, 2.6], "range": [0.5, 0.4, 0.3], "range_without_RPBE": [0.5, 0.4, 0.3]}}}, "in_rev-vdW-DF2": {"apart": {"(Cp)*": "C to 1 Si (×3)", "cyclo[CCHCHCHCH]*": "C to 2 Si; C to 1 Si", "H*": "H to 1 Si"}, "along_the_path": {"before": {"eV_against_the_top_on_the_structures_mesh": -1.1, "parting_C1–H2_Å": 1.1, "bonded": "C to 1 Si (×2)"}, "top": {"eV_against_the_top_on_the_structures_mesh": 0.0, "parting_C1–H2_Å": 1.63, "bonded": "C to 1 Si (×2); H to 1 Si"}, "after": {"eV_against_the_top_on_the_structures_mesh": -0.66, "parting_C1–H2_Å": 3.29, "bonded": "C to 1 Si (×2); H to 1 Si"}}, "at_the_top": {"bonds_to_the_slab_Å": {"C1–Si(l)": [1.88], "H2–Si(l)": [1.76], "C9–Si(l)": [2.0]}, "own_bonds_Å": {"C1–C3": 1.41, "C3–C5": 1.43, "C5–C7": 1.38, "C1–C9": 1.52, "C7–C9": 1.47}, "bader_charge_e": -1.31, "bader_charges_e": {"C1": -0.71, "C3": -0.04, "C5": -0.02, "C7": -0.03, "C9": -0.54}, "work_function_eV": {"the_layer_alone": 4.84, "with_it": 4.24}, "wavenumbers_cm-1": "1039i 71 110 175 230 238 399 551 656 737 791 807 819 842 908 919 941 977 1016 1051 1086 1162 1206 1334 1366 1475 2783 3081 3107 3125", "structure_Å": "C1 0.00 0.00 3.17; H2 1.30 -0.75 2.54; C3 0.11 0.96 4.19; H4 0.58 1.94 4.07; C5 -0.58 0.52 5.35; H6 -0.63 1.07 6.29; C7 -1.18 -0.69 5.10; H8 -1.73 -1.30 5.82; C9 -0.85 -1.12 3.74; H10 -0.34 -2.10 3.76; Si(l) -0.79 0.51 1.54; Si(l) 2.17 -2.08 1.78; Si(l) -2.15 -1.64 2.30"}}, "notes_on_the_results": {"doubts": ["(Cp)* moves an atom of the slab or the layer by 0.89 Å, so it doesn't simply lie on the face as that was cut."]}, "run_times": ["a search for a fragment's layers with the learned potential PET-MAD (97 atoms): 3,870 s on 16 vCPUs (AMD EPYC).", "anneals by molecular dynamics, and relaxations with a learned potential, and not DFT (88 atoms): 92 s on one shared H100.", "relaxations with a learned potential, and not DFT (88 atoms): 1 s on one shared H100.", "rev-vdW-DF2 relaxation of a slab in our DFT code, 5 runs (88 atoms): 44 to 94 s each on 16 vCPUs (AMD EPYC).", "rev-vdW-DF2 single point on a slab in our DFT code, with a search for lower electronic states, 4 runs (88 to 98 atoms): 26 to 1,156 s each on 16 vCPUs (AMD EPYC, Intel Xeon).", "a search for a fragment's poses with the learned potential PET-MAD (98 atoms): 1,079 s on 16 vCPUs (Intel Xeon).", "a search for a step's saddles with the learned potential PET-MAD (98 atoms): 2,864 s on 16 vCPUs (Intel Xeon).", "rev-vdW-DF2 search for a saddle and its ends in our DFT code, with the learned potential PET-MAD choosing the steps (98 atoms): 987 s on 16 vCPUs (AMD EPYC).", "r²SCAN+rVV10 single point on a slab in our DFT code, with a search for lower electronic states, 2 runs (88 to 98 atoms): 171 to 177 s each on 16 vCPUs (AMD EPYC).", "optB88-vdW single point on a slab in our DFT code, with a search for lower electronic states, 2 runs (88 to 98 atoms): 84 to 98 s each on 16 vCPUs (AMD EPYC, Intel Xeon).", "RPBE single point on a slab in our DFT code, with a search for lower electronic states, 2 runs (88 to 98 atoms): 87 to 93 s each on 16 vCPUs (Intel Xeon).", "rev-vdW-DF2 force constants of an adsorbate by finite differences in our DFT code, 2 runs (98 atoms): 576 to 925 s each on 16 vCPUs (AMD EPYC, Intel Xeon)."]}